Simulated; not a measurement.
{"formula": "La2Ti2O7", "space_group": "C2/m", "property": "relaxed structure and formation energy", "method": {"name": "r²SCAN", "program": "dft", "known_error": "On oxides and halides in our tests, it missed measured formation enthalpies by 0.07 eV per atom and volumes by 1% on average. Its competing phases and elements may have used any of our builds. Put on one zero, their energies agreed within 0.13 meV per atom in nine of ten, but about one magnetic run in fifty ended in another state."}, "notes": ["A learned potential took the relaxation's first steps, and DFT finished it. No distortion of lower symmetry was looked for, except any that an order of spins or orbitals brings, so the crystal may be unstable against one.", "The hull is built from a list of measured and predicted phases of these elements, in the same method. Most of those were relaxed by a learned potential and then loosely by DFT, which in a few left the potential's cell as it was.", "In our tests the cohesive energies of 22 transition metals missed by 0.4 eV per atom on average, and a compound carries its elements' errors in proportion.", "A label such as O1 counts that element's sites, in the structure's order.", "The formation energy is relative to double hcp La, ω-Ti (lower in r²SCAN than its usual form) and O₂ molecules.", "In a wide-gap oxide of Ti, V, Nb, Ta, Mo or W, the gap in r²SCAN is typically 0 to 15% below the measured edge of absorption, by our tests."], "values": {"formation_energy_eV_per_atom": -3.552, "energy_above_hull_meV_per_atom": 88, "cohesive_energy_eV_per_atom": 6.93, "band_gap_eV": 4.58, "gap_is_direct": false, "least_direct_gap_eV": 4.6, "density_g_per_cm3": 4.44, "volume_Å3_per_atom": 16.51, "magnetic_order": "none", "dimensions_of_bonding": 3, "is_polar": false, "nearest_neighbours_Å": {"Ti–O": 1.81, "La–O": 2.4}, "neighbours": {"La": "6 O (2 at 2.40, 2 at 2.42 and 2 at 2.45 Å)", "Ti": "4 O (3 at 1.81 and 1 at 1.84 Å) [TiO₄ tetrahedron]", "O1": "2 Ti at 1.84 Å (180° apart)", "O2": "1 Ti at 1.81 Å and 2 La at 2.42 Å", "O3": "1 Ti at 1.81 Å and 2 La at 2.40 and 2.45 Å"}, "shortest_distances_of_other_pairs_Å": {"Ti–Ti": 3.69, "La–Ti": 3.76, "La–La": 3.83}, "lowest_mixture_of_other_formulas": [{"formula": "La4Ti3O12", "space_group": "R-3", "share_of_atoms": 0.691, "formation_energy_eV_per_atom": -3.647, "structure_is_from": "the Materials Project"}, {"formula": "La2Ti4O11", "space_group": "C2/c", "share_of_atoms": 0.309, "formation_energy_eV_per_atom": -3.536, "structure_is_by_analogy": true}], "energy_above_that_mixture_meV_per_atom": 61}, "measured": ["Measured on La2Ti2O7 (monoclinic perovskite, P21): band gap 3.8 eV.", "Measured on La2Ti2O7 (monoclinic layered perovskite, P21): density 5.78 g/cm³ (theoretical density from unit cell).", "Measured on La2Ti2O7 (P21): density 5.6 g/cm³.", "Measured on La2Ti2O7 (P21): optical gap 4.0 eV.", "Measured on La2Ti2O7 (P21): volume 12.65 Å³/atom (diffraction)."], "structure": {"cell": {"a": 7.484, "b": 9.592, "c": 5.157, "beta": 101.18}, "sites": [["La", "4g", 0, 0.3005, 0], ["Ti", "4i", 0.2292, 0, 0.418], ["O", "2c", 0, 0, 0.5], ["O", "4i", 0.3955, 0, 0.725], ["O", "8j", 0.2437, 0.1552, 0.2221]], "relaxed_in": "r²SCAN", "before_relaxation": {"source": "a calculated one from the Alexandria database", "space_group": "C2/m", "cell": {"a": 7.46, "b": 9.729, "c": 5.212, "beta": 101.66}, "sites": [["La", "4g", 0, 0.3034, 0], ["Ti", "4i", 0.2286, 0, 0.4125], ["O", "2c", 0, 0, 0.5], ["O", "4i", 0.3972, 0, 0.7225], ["O", "8j", 0.2407, 0.1549, 0.2169]]}}, "notes_on_the_results": {"notes": ["Through its 6 O, La shares edges with 3 La, and corners with 6 Ti. Through its 4 O, Ti shares corners with 6 La and 1 Ti (Ti–O–Ti 180°).", "The crystal lies 88 meV per atom above another structure of this formula, a measured one (COD 1001022) in space group P2_1. That structure has a formation energy of −3.639 eV per atom and 12.7 Å³ per atom, and is listed with 44 atoms in its primitive cell. On its own mesh of k-points, that structure's gap is 3.3 eV in r²SCAN.", "No moments survive from a start with parallel spins.", "The band gap is indirect, from the zone-boundary point k = (0, 1, 0.5) to the zone-boundary point k = (0.5, 0.5, 0). The least direct gap lies at the zone-boundary point k = (0, 1, 0.5). Here k is in the reciprocal axes of the conventional cell."]}, "run_times": {"relaxation_and_ground_state": ["The learned potential PET-MAD, first guess at the structure, which DFT may not use (11 atoms): 9 s on 4 vCPUs (Intel Xeon).", "r²SCAN single point, 2 runs (11 atoms): 9 s (48 k-points, spin-polarised) and 25 s (252 k-points) on 4 vCPUs (AMD EPYC).", "r²SCAN relaxation (11 atoms, 48 k-points, 6 steps): 17 s on 4 vCPUs (AMD EPYC).", "r²SCAN single point with band energies (11 atoms, 48 k-points, bands at 118 k-points): 8 s on 16 vCPUs (AMD EPYC).", "r²SCAN single point with band energies, 2 runs (11 atoms, 48 k-points): 8 s (bands at 15 k-points) and 12 s (bands at 38 k-points) on 4 vCPUs (AMD EPYC).", "Together these used 7.5 vCPU-minutes."]}}